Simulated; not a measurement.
{"formula": "MnSn3", "space_group": "Cmce", "property": "electric field gradients and quadrupole couplings", "method": {"name": "r²SCAN", "program": "dft", "known_error": "In our tests on 74 crystals, none a known magnet or with a U, 83 quadrupole couplings lay typically 10% from the measured ones, but small ones can be far off, and in four salts with nearly degenerate d orbitals Fe's Mössbauer splittings were mostly 1.6 to 3 times too large."}, "notes": ["The gradients are for atoms at rest. Vzz is the tensor's principal value of largest size. A coupling is the size of eQVzz/h, for the isotope's tabulated quadrupole moment Q (Stone, IAEA, INDC(NDS)-0833, 2021). A site's number counts its element's sites in the structure's order.", "Spin–orbit coupling is left out, which can move the gradients at and beside Sn. In our tests it moved some heavy elements' by next to nothing, and Bi's in Bi₂Se₃ by over half.", "The gradients are those of the magnetic state, whose order, uneven filling of the orbitals or slight distortion can give a site a gradient or an asymmetry that the structure's symmetry forbids. Where it makes a site's atoms differ, the largest is given. An NQR line leaves out the hyperfine field of that order, which would split it.", "The remaining notes are on the crystal's structure and ground state.", "r²SCAN puts grey tin, the reference for Sn, about 0.1 eV per atom too far below white tin, the metal (against the real difference in Mehl et al., arXiv:2010.07168). So a metal's formation energy can be about 0.1 eV too high for each Sn atom, as our fit to measured intermetallics also finds, with a wide scatter. That changes its energy above the hull only where elemental Sn is a competing phase.", "r²SCAN can give a metal moments that are too large, or that the real one lacks, and can choose the wrong order."], "caution": "Some of these results are doubtful; see the notes after them.", "structure": {"cell": {"a": 18.506, "b": 6.426, "c": 6.488}, "sites": [["Mn", "8d", 0.082, 0, 0], ["Sn", "8f", 0, 0.1646, 0.3324], ["Sn", "16g", 0.1697, 0.256, 0.752]], "relaxed_in": "r²SCAN", "starting_structure": "a guess, made by putting other elements into another crystal's structure, and relaxing or resizing it with learned potentials"}, "values": {"sites": {"Mn": {"Vzz_1e21_V_per_m2": 0.48, "asymmetry": 0.69, "Vzz_axis": "at 73° to its shortest bond (to Sn)", "isotope": "55Mn", "quadrupole_coupling_size_MHz": 3.86, "highest_NQR_line_MHz": 1.07}, "Sn1": {"Vzz_1e21_V_per_m2": -12.1, "asymmetry": 0.61}, "Sn2": {"Vzz_1e21_V_per_m2": 11.9, "asymmetry": 0.47}}}, "ground_state": {"method": "r²SCAN", "program": "dft", "energy_above_hull_meV_per_atom": 73, "magnetic_order": "antiferromagnetic"}, "notes_on_the_results": {"notes": ["At Mn, a coarser mesh of k-points changes the gradient by 7%.", "By Löwdin's projections, Mn's d orbitals hold 5.70 electrons, and dxy + dx²−y² − (dxz + dyz)/2 − dz² is 0.00, with z along the axis of Vzz. These counts move charge from anions to cations, so they compare only between sites with like neighbours, and to about 0.03 electron. A positive imbalance makes Vzz more positive, but uneven p orbitals, which aren't counted, often outweigh it.", "At Sn1 and Sn2, a coarser mesh of k-points may change the gradient by up to a quarter, or by 0.04 × 10²¹ V/m² where it is small.", "The remaining notes are on the crystal's structure and ground state.", "Against the structure on which the magnetic orders were first compared, the lowest one's relaxation strains the crystal by up to 1.3% and shifts atoms by up to 0.08 Å."]}, "run_times": {"this_property": ["r²SCAN single point with electric field gradients, 2 runs (16 atoms, spin-polarised): 67 s (240 k-points) and 2.4 min (480 k-points) on 16 vCPUs (AMD EPYC).", "r²SCAN single point (16 atoms, 240 k-points, spin-polarised): 91 s on 16 vCPUs (AMD EPYC).", "Together these used 81 vCPU-minutes."]}}